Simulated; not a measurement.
{"formula": "TlCuAlF6", "space_group": "C2", "property": "relaxed structure and formation energy", "method": {"name": "r²SCAN+U (U = 3 eV on Cu)", "program": "our DFT code", "known_error": "On oxides, oxysalts and halides of mono- and divalent Cu in our tests, each left out of the fit of its elements' energies, it missed measured formation enthalpies by 0.02 eV per atom on average. Its competing phases and elements may have used any of our builds. Put on one zero, their energies agreed within 0.13 meV per atom in nine of ten, but about one magnetic run in fifty ended in another state."}, "notes": ["A learned potential took the relaxation's first steps, and DFT finished it. No distortion of lower symmetry was looked for, except any that an order of spins or orbitals brings, so the crystal may be unstable against one.", "The values with spin–orbit coupling rest on a further run, with no atom moved and the spins started along c. All the others leave it out. In our tests on six compounds, our DFT code and VASP differed by 0.01 eV per atom on average in the coupling's effect on the formation energy.", "The hull is built from a list of measured and predicted phases of these elements, in the same method. Most of those were relaxed by a learned potential and then loosely by DFT, which in a few left the potential's cell as it was.", "The energies of the metals with a U, and of O₂, F₂ and Cl₂, each have a shift that is fitted to measured formation enthalpies.", "A label such as F1 counts that element's sites, in the structure's order.", "The formation energy is relative to hcp Tl, Cu's fitted energy, fcc Al and F₂'s fitted energy.", "Our list of phases has no other structure of this formula, so none was compared.", "In our tests on five chlorides and bromides, the gap in r²SCAN with a U was up to 1.5 eV too narrow. We have tested no fluoride, whose gap may be several eV too narrow.", "r²SCAN+U can choose the wrong magnetic order, or give one to a crystal that really has none.", "Where Cu is beyond divalent, the gap and the moments can be false: r²SCAN with a U gave both to LaCuO₃, whose films are paramagnetic metals (Wang et al., arXiv:2504.07369, 2025).", "With a U, an order of the d orbitals can distort a crystal far more than it really does."], "caution": "Some of these results are doubtful; see the notes after them.", "structure": {"cell": {"a": 5.095, "b": 9.027, "c": 6.055, "beta": 90.45}, "sites": [["Tl", "2a", 0, 0, 0], ["Cu", "2b", 0, 0.331, 0.5], ["Al", "2b", 0, 0.6661, 0.5], ["F", "4c", 0.135, 0.521, 0.3332], ["F", "4c", 0.18, 0.8081, 0.3393], ["F", "4c", 0.2218, 0.1845, 0.3155]], "relaxed_in": "r²SCAN+U (U = 3 eV on Cu)", "before_relaxation": {"source": "a calculated one from the Alexandria database", "space_group": "P312", "cell": {"a": 5.248, "c": 6.051}, "sites": [["Tl", "1a", 0, 0, 0], ["Cu", "1d", "1/3", "2/3", 0.5], ["Al", "1f", "2/3", "1/3", 0.5], ["F", "6l", 0.3951, 0.031, 0.6734]]}}, "values": {"formation_energy_eV_per_atom": -2.776, "energy_above_hull_meV_per_atom": 35, "band_gap_eV": 2.58, "gap_is_direct": false, "least_direct_gap_eV": 2.63, "density_g_per_cm3": 4.88, "volume_Å3_per_atom": 15.47, "magnetic_order": "ferromagnetic", "kind_of_order_is_decided_in_this_method": false, "net_moment_μB_per_formula_unit": 1.0, "formation_energy_with_spin_orbit_eV_per_atom": -2.753, "band_gap_with_spin_orbit_eV": 2.57, "dimensions_of_bonding": 3, "is_polar": true, "nearest_neighbours_Å": {"Al–F": 1.79, "Cu–F": 1.9, "Tl–F": 2.76}, "neighbours": {"Tl": "6 F (2 at 2.76, 2 at 2.77 and 2 at 2.83 Å)", "Cu": "6 F (2 at 1.90, 2 at 2.07 and 2 at 2.11 Å) [CuF₆ octahedron, uneven bonds, angles 71 to 101°]", "Al": "6 F (2 at 1.79, 2 at 1.81 and 2 at 1.86 Å) [AlF₆ octahedron, angles 83 to 96°]", "F1": "1 Al at 1.79 Å, 1 Cu at 2.11 Å (Al–F–Cu 101°) and 1 Tl at 2.76 Å", "F2": "1 Al at 1.86 Å, 1 Cu at 1.90 Å (Al–F–Cu 103°) and 1 Tl at 2.83 Å", "F3": "1 Al at 1.81 Å, 1 Cu at 2.07 Å (Al–F–Cu 99°) and 1 Tl at 2.77 Å"}, "shortest_distances_of_other_pairs_Å": {"Cu–Al": 2.95}, "lowest_mixture_of_other_formulas": [{"formula": "TlAlF4", "space_group": "C2/c", "share_of_atoms": 0.667, "formation_energy_eV_per_atom": -3.277, "structure_is_from": "the Materials Project"}, {"formula": "CuF2", "space_group": "P2_1/c", "share_of_atoms": 0.333, "formation_energy_eV_per_atom": -1.878, "structure_is_from": "the Materials Project"}], "energy_above_that_mixture_meV_per_atom": 35}, "notes_on_the_results": {"notes": ["The lowest orders that were compared lie within 1 meV per magnetic atom of each other, so in this method the crystal would order only below about 10 K, if at all, unless other pairs of spins couple more strongly.", "The crystal's relaxation began in space group P312 with 9 atoms in the primitive cell, and didn't keep that symmetry.", "Through its 6 F, Tl shares corners with 6 Cu and 6 Al. Through its 6 F, Cu shares edges with 3 Al, and corners with 6 Tl. Through its 6 F, Al shares edges with 3 Cu, and corners with 6 Tl.", "The magnetic order is undecided, since the lowest states are too close to rank with confidence.", "Occupations of the d shells' natural orbitals, out of 1 for each spin, with U = 3 eV on Cu: Cu, majority 1.00 × 3, 0.99 × 2 and minority 1.00 × 4, 0.19.", "The electrons with a U may settle in several states, and this is the lowest that a search found in this cell. The orbitals with a U have less symmetry than the starting structure, and the atoms were free to follow.", "The band gap is indirect, from a point near k = (0.28, 1, −0.22) to a point near k = (0.45, 0, −0.17). Both edges of the gap belong to the minority spin. The least direct gap within one spin lies at a point near k = (0.32, 1, −0.2). Here k is in the reciprocal axes of the conventional cell."]}, "run_times": {"relaxation_and_ground_state": ["The learned potential PET-MAD, first guess at the structure, which DFT may not use (9 atoms): 12 s on 4 vCPUs (AMD EPYC).", "Our DFT code, r²SCAN+U single point (9 atoms, 81 k-points, spin-polarised): 28 s on 4 vCPUs (Intel Xeon).", "Our DFT code, r²SCAN+U search for the lowest filling of the orbitals, 3 runs (9 atoms, 3×3×3 k-mesh, spin-polarised, light settings): 13 to 53 s each on 4 vCPUs (Intel Xeon), summing to 98 s.", "Our DFT code, r²SCAN+U single point, 17 runs: from 6 s (9 atoms, 48 k-points, light settings) to 33 s (9 atoms, 81 k-points, spin-polarised) on 4 vCPUs (Intel Xeon), summing to 4.9 min.", "Our DFT code, r²SCAN+U single point (18 atoms, 32 k-points, spin-polarised, light settings): 12 s on 16 vCPUs (Intel Xeon).", "Our DFT code, r²SCAN+U relaxation (9 atoms, 81 k-points, spin-polarised, 9 steps): 76 s on 4 vCPUs (Intel Xeon).", "Our DFT code, r²SCAN+U relaxation, 5 runs (spin-polarised): from 14 s (9 atoms, 60 k-points, 2 steps) to 37 s (18 atoms, 160 k-points, 2 steps) on 16 vCPUs (Intel Xeon), summing to 1.9 min.", "Our DFT code, r²SCAN+U single point with band energies, 3 runs (9 atoms, 320 k-points, spin-polarised): from 17 s (bands at 17 k-points) to 35 s (bands at 117 k-points) on 16 vCPUs (Intel Xeon), summing to 80 s.", "Our DFT code, r²SCAN+U single point with band energies (9 atoms, 48 k-points, bands at 19 k-points, spin-polarised): 25 s on 4 vCPUs (Intel Xeon).", "Our DFT code, r²SCAN+U+SOC single point with band energies (9 atoms, 48 k-points, bands at 19 k-points): 14 s on 16 vCPUs (Intel Xeon).", "Together these used 95 vCPU-minutes."]}}